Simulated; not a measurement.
{"formula": "EuCuScS3", "space_group": "Cmcm", "property": "relaxed structure and formation energy", "method": {"name": "r²SCAN", "program": "dft", "known_error": "On compounds other than oxides and halides in our tests, it missed measured formation enthalpies by 0.06 eV per atom and volumes by 1.6% on average. Its competing phases and elements may have used any of our builds. Put on one zero, their energies agreed within 0.13 meV per atom in nine of ten, but about one magnetic run in fifty ended in another state."}, "notes": ["A learned potential took the relaxation's first steps, and DFT finished it. No distortion of lower symmetry was looked for, except any that an order of spins or orbitals brings, so the crystal may be unstable against one.", "The hull is built from a list of measured and predicted phases of these elements, in the same method. Most of those were relaxed by a learned potential and then loosely by DFT, which in a few left the potential's cell as it was.", "In our tests the cohesive energies of 22 transition metals missed by 0.4 eV per atom on average, and a compound carries its elements' errors in proportion.", "A label such as S1 counts that element's sites, in the structure's order.", "Our list of phases has no other structure of this formula, so none was compared.", "r²SCAN can make the volume of a compound of divalent Eu 5% too small.", "r²SCAN can choose the wrong magnetic order, or give one to a crystal that really has none."], "caution": "Some of these results are doubtful; see the notes after them.", "structure": {"cell": {"a": 3.804, "b": 12.679, "c": 9.71}, "sites": [["Eu", "4c", 0, 0.2503, 0.25], ["Cu", "4c", 0, 0.5273, 0.25], ["Sc", "4a", 0, 0, 0], ["S", "4c", 0, 0.9239, 0.25], ["S", "8f", 0, 0.3653, 0.5607]], "relaxed_in": "r²SCAN", "before_relaxation": {"source": "a calculated one from the Open Quantum Materials Database", "space_group": "Cmcm", "cell": {"a": 3.782, "b": 12.573, "c": 9.653}, "sites": [["Eu", "4c", 0, 0.2509, 0.25], ["Cu", "4c", 0, 0.5312, 0.25], ["Sc", "4a", 0, 0, 0], ["S", "4c", 0, 0.9234, 0.25], ["S", "8f", 0, 0.3624, 0.5583]]}}, "values": {"formation_energy_eV_per_atom": -1.853, "energy_above_hull_meV_per_atom": 0, "cohesive_energy_eV_per_atom": 5.01, "band_gap_eV": 0.14, "gap_is_direct": false, "least_direct_gap_eV": 0.16, "density_g_per_cm3": 5.06, "volume_Å3_per_atom": 19.51, "magnetic_order": "antiferromagnetic", "kind_of_order_is_decided_in_this_method": false, "net_moment_μB_per_formula_unit": 0.0, "dimensions_of_bonding": 3, "is_polar": false, "nearest_neighbours_Å": {"Cu–S": 2.29, "Sc–S": 2.61, "Eu–S": 2.91}, "neighbours": {"Eu": "8 S (2 at 2.91, 4 at 3.02 and 2 at 3.35 Å), 3 Cu (2 at 3.41 and 1 at 3.51 Å) and 2 Eu at 3.80 Å", "Cu": "4 S (2 at 2.29 and 2 at 2.31 Å) and 4 Sc at 3.10 Å [CuS₄ tetrahedron]", "Sc": "6 S (2 at 2.61 and 4 at 2.62 Å) and 4 Cu at 3.10 Å [ScS₆ octahedron]", "S1": "2 Cu at 2.31 Å (111° apart), 2 Sc at 2.61 Å and 2 Eu at 2.91 Å", "S2": "1 Cu at 2.29 Å, 2 Sc at 2.62 Å and 3 Eu (2 at 3.02 and 1 at 3.35 Å)"}, "shortest_distances_of_other_pairs_Å": {"Cu–Cu": 3.8, "Sc–Sc": 3.8, "Eu–Sc": 4.0}, "lowest_mixture_of_other_formulas": [{"formula": "EuSc2S4", "space_group": "Pnma", "share_of_atoms": 0.389, "formation_energy_eV_per_atom": -2.314, "structure_is_by_analogy": true}, {"formula": "Eu2CuS3", "space_group": "Pnma", "share_of_atoms": 0.333, "formation_energy_eV_per_atom": -1.831, "structure_is_by_analogy": true}, {"formula": "CuScS2", "space_group": "P3m1", "share_of_atoms": 0.222, "formation_energy_eV_per_atom": -1.493, "structure_is_from": "the Materials Project"}, {"formula": "Cu", "share_of_atoms": 0.056}], "energy_above_that_mixture_meV_per_atom": -11}, "measured": ["Measured: band gap 1.63 eV (powder, diffuse reflectance)."], "notes_on_the_results": {"notes": ["Through its 8 S, Eu shares faces with 2 Eu, edges with 4 Eu, 3 Cu and 6 Sc, and corners with 4 Cu and 4 Sc. Through its 4 S, Cu shares edges with 3 Eu and 4 Sc, and corners with 4 Eu and 2 Cu (Cu–S–Cu 111°). Through its 6 S, Sc shares edges with 6 Eu, 4 Cu and 2 Sc, and corners with 4 Eu and 2 Sc (Sc–S–Sc 137°).", "The formation energy is relative to distorted bcc Eu (antiferromagnetic in r²SCAN), fcc Cu, hcp Sc (ferromagnetic in r²SCAN, unlike the real metal; the moments lower that metal by about 40 meV per Sc atom) and orthorhombic S₈.", "The relaxed crystal is itself among the listed phases, one built by analogy with a form of BaCuScS₃.", "The magnetic order is undecided, since the lowest states are too close to rank with confidence.", "The band gap is indirect, from a point near k = (0.23, 0, 0.5) to the zone-boundary point k = (0, 1, 0). The least direct gap lies at the zone-boundary point k = (0, 1, 0). r²SCAN puts europium's filled 4f states too high, so the real gap may be much wider than r²SCAN's. Here k is in the reciprocal axes of the conventional cell."]}, "run_times": {"relaxation_and_ground_state": ["The learned potential PET-OMat, first guess at the structure, which DFT may not use (12 atoms): 10 s on 4 vCPUs (AMD EPYC).", "r²SCAN single point, 2 runs (12 atoms, spin-polarised): 23 s (48 k-points) and 76 s (160 k-points) on 4 vCPUs (Intel Xeon).", "r²SCAN single point, 11 runs (spin-polarised): from 10 s (12 atoms, 192 k-points, light settings) to 2.9 min (48 atoms, 80 k-points, light settings) on 16 vCPUs, summing to 7.5 min.", "r²SCAN relaxation (12 atoms, 160 k-points, spin-polarised, 6 steps): 48 s on 16 vCPUs (Intel Xeon).", "r²SCAN single point with band energies, 2 runs (12 atoms, 160 k-points, spin-polarised): 26 s (bands at 22 k-points) and 39 s (bands at 132 k-points) on 16 vCPUs.", "Together these used 2.6 vCPU-hours."]}}